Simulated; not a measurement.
{"formula": "NiInGa2", "space_group": "Cmcm", "property": "plasma frequency and Fermi velocity", "method": {"name": "r²SCAN", "program": "The DFT code and BoltzTraP2 26.3.1", "known_error": "In our tests on 28 metals, its plasma frequencies missed the measured ones by 13% in the median and were mostly too high, most of all in the magnets Fe and FeSn, at 1.7 and 2.6 times the measured."}, "notes": ["BoltzTraP2 interpolated the bands from 276 irreducible k-points. The sums over the Fermi surface are at 300 K, without spin–orbit coupling. The plasma frequency is Drude's, unscreened. All electrons are taken to have one mean free path λ, which isn't calculated. Correlations that make electrons heavier are left out."], "structure": {"cell": {"a": 3.754, "b": 9.016, "c": 7.69}, "sites": [["Ni", "4c", 0, 0.2213, 0.25], ["In", "4c", 0, 0.9384, 0.25], ["Ga", "8f", 0, 0.3518, 0.5461]], "relaxed_in": "r²SCAN", "starting_structure": "a calculated one from the Alexandria database"}, "values": {"plasma_frequency_eV": 5.68, "rms_fermi_velocity_1e5_m_per_s": 8.63, "resistivity_times_mean_free_path_1e-16_ohm_m2": 13.8, "lowest_plasma_frequency_eV": 5.34, "highest_plasma_frequency_eV": 6.11, "resistivity_times_mean_free_path_along_best_axis_1e-16_ohm_m2": 11.5, "resistivity_times_mean_free_path_along_worst_axis_1e-16_ohm_m2": 16.2}, "ground_state": {"method": "r²SCAN", "program": "dft", "energy_above_hull_meV_per_atom": 102, "magnetic_order": "none"}, "notes_on_the_results": {"notes": ["The plasma frequency is 6.11 eV along a, 5.57 along c and 5.34 along b, with a root mean square of 5.68. On their own k-mesh, these sums have 0.27 states per eV and atom at the Fermi level.", "The resistivity times λ is 11.5 × 10⁻¹⁶ Ω m² along a, 14.6 along b and 16.2 along c, with a harmonic mean of 13.8."]}, "run_times": {"this_property": ["r²SCAN single point with band energies (8 atoms, 384 k-points, bands at 118 k-points): 16 s on 4 vCPUs (AMD EPYC).", "r²SCAN single point with band energies, 2 runs (8 atoms, 384 k-points): 11 s (bands at 276 k-points) and 13 s (bands at 320 k-points) on 16 vCPUs (AMD EPYC).", "BoltzTraP2, band interpolation and Boltzmann transport, 2 runs (8 atoms, 6 bands): 13 s (118 irreducible k-points) and 17 s (276 irreducible k-points) on 4 vCPUs (AMD EPYC).", "Together these used 9.5 vCPU-minutes."]}}